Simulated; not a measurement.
{"formula": "Y2Ni3IrGe4", "space_group": "P-4m2", "property": "relaxed structure and formation energy", "method": {"name": "r²SCAN", "program": "dft", "known_error": "On magnetic metals in our tests, it missed measured formation enthalpies by 0.08 eV per atom and volumes by 2% on average. Its competing phases and elements may have used any of our builds. Put on one zero, their energies agreed within 0.13 meV per atom in nine of ten, but about one magnetic run in fifty ended in another state."}, "notes": ["A learned potential took the relaxation's first steps, and DFT finished it. No distortion of lower symmetry was looked for, except any that an order of spins or orbitals brings, so the crystal may be unstable against one.", "The values with spin–orbit coupling rest on a further run, with no atom moved and the spins started along c. All the others leave it out.", "The hull is built from a list of measured and predicted phases of these elements, in the same method. Most of those were relaxed by a learned potential and then loosely by DFT, which in a few left the potential's cell as it was.", "In our tests the cohesive energies of 22 transition metals missed by 0.4 eV per atom on average, and a compound carries its elements' errors in proportion.", "The states at the Fermi level are averaged over about 0.1 eV.", "A label such as Ni1 counts that element's sites, in the structure's order.", "The formation energy is relative to hcp Y (ferromagnetic in r²SCAN, unlike the real metal; the moments lower that metal by about 40 meV per Y atom), ferromagnetic fcc Ni, fcc Ir and diamond Ge.", "Our list of phases has no other structure of this formula, so none was compared."], "caution": "Some of these results are doubtful; see the notes after them.", "structure": {"cell": {"a": 4.056, "c": 9.808}, "sites": [["Y", "2g", 0, 0.5, 0.2563], ["Ni", "1a", 0, 0, 0], ["Ni", "2g", 0, 0.5, 0.6232], ["Ir", "1b", 0.5, 0.5, 0], ["Ge", "1c", 0.5, 0.5, 0.5], ["Ge", "1d", 0, 0, 0.5], ["Ge", "2g", 0, 0.5, 0.8599]], "relaxed_in": "r²SCAN", "before_relaxation": {"source": "a calculated one from the Alexandria database", "space_group": "P-4m2", "cell": {"a": 4.079, "c": 9.931}, "sites": [["Y", "2g", 0, 0.5, 0.2563], ["Ni", "1a", 0, 0, 0], ["Ni", "2g", 0, 0.5, 0.6246], ["Ir", "1b", 0.5, 0.5, 0], ["Ge", "1c", 0.5, 0.5, 0.5], ["Ge", "1d", 0, 0, 0.5], ["Ge", "2g", 0, 0.5, 0.8591]]}}, "values": {"formation_energy_eV_per_atom": -0.75, "energy_above_hull_meV_per_atom": 15, "cohesive_energy_eV_per_atom": 5.23, "band_gap_eV": 0.0, "states_at_fermi_level_per_eV_per_atom": 0.43, "unenhanced_sommerfeld_coefficient_mJ_per_K2_per_mol_of_atoms": 1.02, "density_g_per_cm3": 8.61, "volume_Å3_per_atom": 16.14, "magnetic_order": "antiferromagnetic", "kind_of_order_is_decided_in_this_method": false, "net_moment_μB_per_formula_unit": 0.0, "formation_energy_with_spin_orbit_eV_per_atom": -0.748, "band_gap_with_spin_orbit_eV": 0.0, "states_at_fermi_level_with_spin_orbit_per_eV_per_atom": 0.44, "dimensions_of_bonding": 3, "is_polar": false, "nearest_neighbours_Å": {"Ni–Ge": 2.32, "Ir–Ge": 2.45, "Y–Ge": 3.09}, "neighbours": {"Y": "8 Ge (4 at 3.09 and 4 at 3.13 Å), 6 Ni (4 at 3.10 and 2 at 3.23 Å) and 2 Ir at 3.23 Å", "Ni1": "4 Ge at 2.45 Å, 4 Ir at 2.87 Å and 4 Y at 3.23 Å", "Ni2": "5 Ge (1 at 2.32 and 4 at 2.36 Å) and 4 Y at 3.10 Å", "Ir": "4 Ge at 2.45 Å, 4 Ni at 2.87 Å and 4 Y at 3.23 Å", "Ge1 and Ge2": "4 Ni at 2.36 Å, 4 Ge at 2.87 Å and 4 Y at 3.13 Å [distorted cuboctahedron]", "Ge3": "3 Ni (1 at 2.32 and 2 at 2.45 Å), 2 Ir at 2.45 Å and 4 Y at 3.09 Å"}, "shortest_distances_of_other_pairs_Å": {"Ni–Ni": 3.75}, "lowest_mixture_of_other_formulas": [{"formula": "YNi2Ge2", "space_group": "I4/mmm", "share_of_atoms": 0.5, "formation_energy_eV_per_atom": -0.717, "structure_is_from": "the Materials Project"}, {"formula": "YNiIrGe2", "space_group": "P4/nmm", "share_of_atoms": 0.5, "formation_energy_eV_per_atom": -0.812, "structure_is_by_analogy": true}], "energy_above_that_mixture_meV_per_atom": 15}, "notes_on_the_results": {"notes": ["The magnetic order is undecided, since the lowest states are too close to rank with confidence. DFT often gives a metal weak moments that the real one lacks, so this one's may not be real."]}, "run_times": {"relaxation_and_ground_state": ["The learned potential PET-OMat, first guess at the structure, which DFT may not use (10 atoms): 9 s on 4 vCPUs (AMD EPYC).", "r²SCAN single point, 12 runs: from 8 s (10 atoms, 196 k-points, light settings) to 56 s (20 atoms, 108 k-points, spin-polarised, light settings) on 4 vCPUs (AMD EPYC), summing to 5.3 min.", "r²SCAN single point, 5 runs (spin-polarised): from 18 s (10 atoms, 576 k-points) to 82 s (40 atoms, 50 k-points, light settings) on 16 vCPUs, summing to 3.4 min.", "r²SCAN relaxation, 4 runs (10 atoms): from 12 s (256 k-points, 5 steps) to 46 s (576 k-points, spin-polarised, 5 steps) on 16 vCPUs (AMD EPYC), summing to 1.7 min.", "r²SCAN single point, 2 runs (20 atoms, spin-polarised, light settings): 48 s (128 k-points) and 48 s (108 k-points) on 16 vCPUs (AMD EPYC).", "r²SCAN single point with band energies (20 atoms, 288 k-points, bands at 88 k-points, spin-polarised): 72 s on 16 vCPUs (AMD EPYC).", "r²SCAN single point with density of states (20 atoms, 75 k-points, 600-point k-mesh for the density of states, spin-polarised): 43 s on 16 vCPUs (AMD EPYC).", "r²SCAN+SOC single point with density of states (20 atoms, 75 k-points, 600-point k-mesh for the density of states): 99 s on 16 vCPUs (AMD EPYC).", "Together these used 3.1 vCPU-hours."]}}